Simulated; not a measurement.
{"material": "amorphous Nd₀.₇Al₀.₃O₁.₅ on GaN", "family": "amorphous insulators on GaN and silicon carbide", "design": {"channel": "GaN", "host": "Nd", "guest": "Al", "share": 0.3, "nitrogen": 0}, "what": "one periodic stack of amorphous Nd₀.₇Al₀.₃O₁.₅ and GaN(0001), with two interfaces", "formula": "Al12Ga120Nd28H18N120O69", "method": "Quenched from the melt with the learned potential PET-MAD, and partly relaxed in r²SCAN (our DFT code) with the channel's inner planes held. The barriers use this stack's line-up, HSE06 edges for the channel, and dielectric-dependent PBE0 edges for the vibrating glass. The channel is two mirrored halves, whose backs are capped with hydrogen and face each other across a gap.", "check_against_measurements": {"summary": "Barriers for holes were compared with 18 photoemission values from three groups, mostly of simple oxides on GaN. A change of insulator within one group's values was 0.63 eV off, against 1.03 eV for predicting no change, but among the metal oxides alone it was hardly better than predicting no change. Barriers for electrons failed the same check (1.6 eV off, no better than no change), and oxynitrides, the interface's own dipole and the other properties are unchecked.", "properties": {"barrier for holes": {"bar": "missed, with an error in a change of 0.63 eV, where 0.5 was allowed and predicting no change gives 1.03", "least_change_taken_as_resolved": "0.65 eV"}}, "failed": {"barrier for electrons": "an error in a change of 1.63 eV, against a bar of 0.50 and 1.60 for predicting no change"}}, "known_limit": "Against 12 measured cases on GaN and SiC, ten of this method's conduction edges were within about 0.8 eV, as often high as low. MgO's was about 3 eV too low, and that of an oxide of Al and Ti 1.5 eV too high. So a change in the barrier for electrons between insulators was no better than predicting none. Where our DFT code holds a lanthanide's 4f shell in the core, it uses pslibrary's PAW files with an added f projector. That projector was set by agreement with VASP, so a repeat in VASP isn't wholly independent.", "caveats": ["The learned potential treated Nd as La. DFT has Nd with its 4f shell in the core, so the edges leave out any 4f levels.", "By our own rule, a cell is partly crystallised if its cations' strongest Bragg peak is over half a perfect crystal's. Glassy ones have 0.15 to 0.4 of it, and some lie between.", "The hybrid's gaps of these glasses can miss those of real films by about 2 eV either way. Silica's is 9.9 eV against a measured 8.9 (Afanas'ev and Stesmans, 2000), and MgO's barriers on GaN are 2.3 eV for holes and 0.1 for electrons, against a measured 1.2 and 2.8 (Supardan and colleagues, 2019)."], "quench_ps": 13.8, "partly_crystallised": false, "strongest_bragg_peak_of_the_cations": 0.355, "barriers_ev": {"electrons": 1.318, "holes": 1.247}, "r2scan_gap_at_one_k_point_ev": 2.385, "largest_force_left_ev_angstrom": 0.223, "structure_from_learned_potential": {"lattice_angstrom": [[9.567, 5.524, 0.0], [-9.567, 5.524, 0.0], [0.0, 0.0, 46.617]], "sites_fractional": [["Ga", 0.9999, 0.4981, 0.6047], ["Ga", 0.1666, 0.8292, 0.6029], ["Ga", 0.9987, 0.9979, 0.6009], ["Ga", 0.1651, 0.33, 0.6031], ["Ga", 0.3369, 0.6609, 0.603], ["Ga", 0.3317, 0.1627, 0.5998], ["Ga", 0.4972, 0.4952, 0.5965], ["Ga", 0.6662, 0.8361, 0.5983], ["Ga", 0.4963, 0.9945, 0.6032], ["Ga", 0.6688, 0.3309, 0.6004], ["Ga", 0.8323, 0.665, 0.6014], ["Ga", 0.8309, 0.1649, 0.601], ["N", 0.1679, 0.6624, 0.5898], ["N", 0.3314, 0.9955, 0.5881], ["N", 0.1651, 0.1644, 0.588], ["N", 0.3296, 0.4944, 0.5872], ["N", 0.4974, 0.8307, 0.5876], ["N", 0.5007, 0.3289, 0.5866], ["N", 0.6661, 0.6665, 0.5871], ["N", 0.8346, 0.001, 0.5869], ["N", 0.6632, 0.1618, 0.5882], ["N", 0.8348, 0.4997, 0.5886], ["N", 0.9998, 0.8305, 0.5886], ["N", 0.9985, 0.3321, 0.589], ["Ga", 0.1666, 0.6657, 0.5472], ["Ga", 0.3332, 0.9988, 0.5463], ["Ga", 0.1664, 0.1671, 0.5461], ["Ga", 0.3316, 0.4995, 0.5456], ["Ga", 0.4987, 0.833, 0.5459], ["Ga", 0.5002, 0.332, 0.5451], ["Ga", 0.6676, 0.6671, 0.5452], ["Ga", 0.8342, 0.0009, 0.5454], ["Ga", 0.6658, 0.1653, 0.5462], ["Ga", 0.8344, 0.5001, 0.5464], ["Ga", 0.0006, 0.8331, 0.5463], ["Ga", 0.0001, 0.3339, 0.5468], ["N", 0.0, 0.5, 0.5324], ["N", 0.1667, 0.8333, 0.5324], ["N", 0.0, 0.0, 0.5324], ["N", 0.1667, 0.3333, 0.5324], ["N", 0.3333, 0.6667, 0.5324], ["N", 0.3333, 0.1667, 0.5324], ["N", 0.5, 0.5, 0.5324], ["N", 0.6667, 0.8333, 0.5324], ["N", 0.5, 0.0, 0.5324], ["N", 0.6667, 0.3333, 0.5324], ["N", 0.8333, 0.6667, 0.5324], ["N", 0.8333, 0.1667, 0.5324], ["Ga", 0.0, 0.5, 0.4905], ["Ga", 0.1667, 0.8333, 0.4905], ["Ga", 0.0, 0.0, 0.4905], ["Ga", 0.1667, 0.3333, 0.4905], ["Ga", 0.3333, 0.6667, 0.4905], ["Ga", 0.3333, 0.1667, 0.4905], ["Ga", 0.5, 0.5, 0.4905], ["Ga", 0.6667, 0.8333, 0.4905], ["Ga", 0.5, 0.0, 0.4905], ["Ga", 0.6667, 0.3333, 0.4905], ["Ga", 0.8333, 0.6667, 0.4905], ["Ga", 0.8333, 0.1667, 0.4905], ["N", 0.1667, 0.6667, 0.4767], ["N", 0.3333, 1.0, 0.4767], ["N", 0.1667, 0.1667, 0.4767], ["N", 0.3333, 0.5, 0.4767], ["N", 0.5, 0.8333, 0.4767], ["N", 0.5, 0.3333, 0.4767], ["N", 0.6667, 0.6667, 0.4767], ["N", 0.8333, 1.0, 0.4767], ["N", 0.6667, 0.1667, 0.4767], ["N", 0.8333, 0.5, 0.4767], ["N", 0.0, 0.8333, 0.4767], ["N", 1.0, 0.3333, 0.4767], ["Ga", 0.1667, 0.6667, 0.4347], ["Ga", 0.3333, 1.0, 0.4347], ["Ga", 0.1667, 0.1667, 0.4347], ["Ga", 0.3333, 0.5, 0.4347], ["Ga", 0.5, 0.8333, 0.4347], ["Ga", 0.5, 0.3333, 0.4347], ["Ga", 0.6667, 0.6667, 0.4347], ["Ga", 0.8333, 1.0, 0.4347], ["Ga", 0.6667, 0.1667, 0.4347], ["Ga", 0.8333, 0.5, 0.4347], ["Ga", 0.0, 0.8333, 0.4347], ["Ga", 1.0, 0.3333, 0.4347], ["N", 0.0, 0.5, 0.421], ["N", 0.1667, 0.8333, 0.421], ["N", 0.0, 0.0, 0.421], ["N", 0.1667, 0.3333, 0.421], ["N", 0.3333, 0.6667, 0.421], ["N", 0.3333, 0.1667, 0.421], ["N", 0.5, 0.5, 0.421], ["N", 0.6667, 0.8333, 0.421], ["N", 0.5, 0.0, 0.421], ["N", 0.6667, 0.3333, 0.421], ["N", 0.8333, 0.6667, 0.421], ["N", 0.8333, 0.1667, 0.421], ["Ga", 0.0, 0.5, 0.379], ["Ga", 0.1667, 0.8333, 0.379], ["Ga", 0.0, 0.0, 0.379], ["Ga", 0.1667, 0.3333, 0.379], ["Ga", 0.3333, 0.6667, 0.379], ["Ga", 0.3333, 0.1667, 0.379], ["Ga", 0.5, 0.5, 0.379], ["Ga", 0.6667, 0.8333, 0.379], ["Ga", 0.5, 0.0, 0.379], ["Ga", 0.6667, 0.3333, 0.379], ["Ga", 0.8333, 0.6667, 0.379], ["Ga", 0.8333, 0.1667, 0.379], ["N", 0.1667, 0.6667, 0.3653], ["N", 0.3333, 1.0, 0.3653], ["N", 0.1667, 0.1667, 0.3653], ["N", 0.3333, 0.5, 0.3653], ["N", 0.5, 0.8333, 0.3653], ["N", 0.5, 0.3333, 0.3653], ["N", 0.6667, 0.6667, 0.3653], ["N", 0.8333, 1.0, 0.3653], ["N", 0.6667, 0.1667, 0.3653], ["N", 0.8333, 0.5, 0.3653], ["N", 0.0, 0.8333, 0.3653], ["N", 1.0, 0.3333, 0.3653], ["H", 0.3333, 1.0, 0.3434], ["H", 0.1667, 0.1667, 0.3434], ["H", 0.3333, 0.5, 0.3434], ["H", 0.5, 0.8333, 0.3434], ["H", 0.6667, 0.6667, 0.3434], ["H", 0.6667, 0.1667, 0.3434], ["H", 0.8333, 0.5, 0.3434], ["H", 0.0, 0.8333, 0.3434], ["H", 1.0, 0.3333, 0.3434], ["Ga", 0.996, 0.4925, 0.0021], ["Ga", 0.1682, 0.8372, 0.0009], ["Ga", 0.0052, 0.0034, 0.9967], ["Ga", 0.1707, 0.3328, 0.003], ["Ga", 0.3201, 0.6603, 0.9992], ["Ga", 0.3393, 0.1695, 0.9987], ["Ga", 0.4979, 0.5051, 0.9991], ["Ga", 0.6713, 0.8327, 0.9998], ["Ga", 0.501, 0.997, 0.0081], ["Ga", 0.6675, 0.3297, 0.9971], ["Ga", 0.833, 0.6667, 0.0004], ["Ga", 0.8347, 0.1622, 0.0004], ["N", 0.1592, 0.6661, 0.0144], ["N", 0.3365, 0.0025, 0.0143], ["N", 0.1715, 0.1642, 0.0135], ["N", 0.333, 0.5032, 0.0146], ["N", 0.4972, 0.8273, 0.0131], ["N", 0.5032, 0.3365, 0.0122], ["N", 0.6664, 0.6662, 0.0142], ["N", 0.8375, 0.9988, 0.0135], ["N", 0.6683, 0.1652, 0.0137], ["N", 0.8299, 0.4957, 0.0134], ["N", 0.0012, 0.8366, 0.0133], ["N", 0.9995, 0.3287, 0.0153], ["Ga", 0.1658, 0.6666, 0.056], ["Ga", 0.3319, 0.0007, 0.0568], ["Ga", 0.1667, 0.1651, 0.0555], ["Ga", 0.3341, 0.5007, 0.056], ["Ga", 0.4998, 0.8301, 0.0562], ["Ga", 0.5008, 0.3343, 0.0546], ["Ga", 0.6666, 0.6662, 0.0557], ["Ga", 0.8348, 0.9998, 0.0553], ["Ga", 0.6692, 0.1693, 0.0564], ["Ga", 0.8325, 0.4996, 0.0554], ["Ga", 0.9996, 0.8342, 0.0552], ["Ga", 0.0001, 0.3328, 0.0565], ["N", 0.0, 0.5, 0.0694], ["N", 0.1667, 0.8333, 0.0694], ["N", 0.0, 0.0, 0.0694], ["N", 0.1667, 0.3333, 0.0694], ["N", 0.3333, 0.6667, 0.0694], ["N", 0.3333, 0.1667, 0.0694], ["N", 0.5, 0.5, 0.0694], ["N", 0.6667, 0.8333, 0.0694], ["N", 0.5, 0.0, 0.0694], ["N", 0.6667, 0.3333, 0.0694], ["N", 0.8333, 0.6667, 0.0694], ["N", 0.8333, 0.1667, 0.0694], ["Ga", 0.0, 0.5, 0.1114], ["Ga", 0.1667, 0.8333, 0.1114], ["Ga", 0.0, 0.0, 0.1114], ["Ga", 0.1667, 0.3333, 0.1114], ["Ga", 0.3333, 0.6667, 0.1114], ["Ga", 0.3333, 0.1667, 0.1114], ["Ga", 0.5, 0.5, 0.1114], ["Ga", 0.6667, 0.8333, 0.1114], ["Ga", 0.5, 0.0, 0.1114], ["Ga", 0.6667, 0.3333, 0.1114], ["Ga", 0.8333, 0.6667, 0.1114], ["Ga", 0.8333, 0.1667, 0.1114], ["N", 0.1667, 0.6667, 0.1252], ["N", 0.3333, 1.0, 0.1252], ["N", 0.1667, 0.1667, 0.1252], ["N", 0.3333, 0.5, 0.1252], ["N", 0.5, 0.8333, 0.1252], ["N", 0.5, 0.3333, 0.1252], ["N", 0.6667, 0.6667, 0.1252], ["N", 0.8333, 1.0, 0.1252], ["N", 0.6667, 0.1667, 0.1252], ["N", 0.8333, 0.5, 0.1252], ["N", 0.0, 0.8333, 0.1252], ["N", 1.0, 0.3333, 0.1252], ["Ga", 0.1667, 0.6667, 0.1671], ["Ga", 0.3333, 1.0, 0.1671], ["Ga", 0.1667, 0.1667, 0.1671], ["Ga", 0.3333, 0.5, 0.1671], ["Ga", 0.5, 0.8333, 0.1671], ["Ga", 0.5, 0.3333, 0.1671], ["Ga", 0.6667, 0.6667, 0.1671], ["Ga", 0.8333, 1.0, 0.1671], ["Ga", 0.6667, 0.1667, 0.1671], ["Ga", 0.8333, 0.5, 0.1671], ["Ga", 0.0, 0.8333, 0.1671], ["Ga", 1.0, 0.3333, 0.1671], ["N", 0.0, 0.5, 0.1809], ["N", 0.1667, 0.8333, 0.1809], ["N", 0.0, 0.0, 0.1809], ["N", 0.1667, 0.3333, 0.1809], ["N", 0.3333, 0.6667, 0.1809], ["N", 0.3333, 0.1667, 0.1809], ["N", 0.5, 0.5, 0.1809], ["N", 0.6667, 0.8333, 0.1809], ["N", 0.5, 0.0, 0.1809], ["N", 0.6667, 0.3333, 0.1809], ["N", 0.8333, 0.6667, 0.1809], ["N", 0.8333, 0.1667, 0.1809], ["Ga", 0.0, 0.5, 0.2229], ["Ga", 0.1667, 0.8333, 0.2229], ["Ga", 0.0, 0.0, 0.2229], ["Ga", 0.1667, 0.3333, 0.2229], ["Ga", 0.3333, 0.6667, 0.2229], ["Ga", 0.3333, 0.1667, 0.2229], ["Ga", 0.5, 0.5, 0.2229], ["Ga", 0.6667, 0.8333, 0.2229], ["Ga", 0.5, 0.0, 0.2229], ["Ga", 0.6667, 0.3333, 0.2229], ["Ga", 0.8333, 0.6667, 0.2229], ["Ga", 0.8333, 0.1667, 0.2229], ["N", 0.1667, 0.6667, 0.2366], ["N", 0.3333, 1.0, 0.2366], ["N", 0.1667, 0.1667, 0.2366], ["N", 0.3333, 0.5, 0.2366], ["N", 0.5, 0.8333, 0.2366], ["N", 0.5, 0.3333, 0.2366], ["N", 0.6667, 0.6667, 0.2366], ["N", 0.8333, 1.0, 0.2366], ["N", 0.6667, 0.1667, 0.2366], ["N", 0.8333, 0.5, 0.2366], ["N", 0.0, 0.8333, 0.2366], ["N", 1.0, 0.3333, 0.2366], ["H", 0.3333, 1.0, 0.2585], ["H", 0.1667, 0.1667, 0.2585], ["H", 0.3333, 0.5, 0.2585], ["H", 0.5, 0.8333, 0.2585], ["H", 0.6667, 0.6667, 0.2585], ["H", 0.6667, 0.1667, 0.2585], ["H", 0.8333, 0.5, 0.2585], ["H", 0.0, 0.8333, 0.2585], ["H", 1.0, 0.3333, 0.2585], ["O", 0.5682, 0.8831, 0.7992], ["O", 0.408, 0.38, 0.8927], ["Al", 0.9995, 0.8915, 0.8439], ["Nd", 0.9948, 0.3197, 0.6741], ["O", 0.317, 0.8984, 0.7599], ["Al", 0.4633, 0.9332, 0.8195], ["O", 0.8375, 0.6673, 0.9614], ["Nd", 0.3881, 0.2752, 0.7326], ["O", 0.7954, 0.9259, 0.761], ["O", 0.0328, 0.2967, 0.9145], ["O", 0.9715, 0.439, 0.8408], ["Nd", 0.226, 0.9812, 0.7902], ["O", 0.4211, 0.0024, 0.7022], ["O", 0.7952, 0.634, 0.7239], ["O", 0.9788, 0.8143, 0.7681], ["O", 0.1611, 0.3265, 0.9638], ["O", 0.8151, 0.1385, 0.6409], ["O", 0.3474, 0.183, 0.6394], ["O", 0.7161, 0.958, 0.9039], ["Nd", 0.8419, 0.8476, 0.9282], ["O", 0.392, 0.3807, 0.8044], ["O", 0.6714, 0.6791, 0.7856], ["O", 0.2936, 0.7866, 0.8238], ["O", 0.4918, 0.3332, 0.6871], ["O", 0.5451, 0.9711, 0.8539], ["Al", 0.83, 0.9936, 0.6538], ["O", 0.2393, 0.0141, 0.9078], ["Al", 0.4488, 0.9326, 0.7349], ["Nd", 0.0881, 0.2551, 0.8016], ["Nd", 0.6936, 0.8631, 0.8615], ["O", 0.3498, 0.1578, 0.9586], ["O", 0.979, 0.7282, 0.8322], ["O", 0.6274, 0.0449, 0.7463], ["Al", 0.4689, 0.5571, 0.8833], ["O", 0.5178, 0.4929, 0.637], ["O", 0.984, 0.9999, 0.6408], ["O", 0.192, 0.4941, 0.7901], ["Nd", 0.618, 0.1441, 0.6753], ["Nd", 0.4298, 0.6137, 0.8055], ["O", 0.4601, 0.0895, 0.8127], ["O", 0.0584, 0.7956, 0.7036], ["Nd", 0.3704, 0.262, 0.8477], ["Nd", 0.9933, 0.0927, 0.7312], ["O", 0.6504, 0.323, 0.6404], ["Al", 0.5029, 0.331, 0.6504], ["Al", 0.0099, 0.3204, 0.9508], ["O", 0.9813, 0.489, 0.6442], ["O", 0.3493, 0.6141, 0.8904], ["Nd", 0.282, 0.8734, 0.8741], ["Nd", 0.1203, 0.4449, 0.8766], ["Nd", 0.8791, 0.5732, 0.6779], ["Nd", 0.8491, 0.5502, 0.8672], ["Nd", 0.1615, 0.0068, 0.6702], ["Nd", 0.6243, 0.4676, 0.9338], ["Nd", 0.8033, 0.3171, 0.749], ["Nd", 0.3121, 0.7808, 0.6714], ["Al", 0.8423, 0.8302, 0.7854], ["O", 0.6628, 0.307, 0.9579], ["Nd", 0.6307, 0.452, 0.7928], ["O", 0.584, 0.6513, 0.6834], ["Al", 0.7009, 0.0036, 0.7759], ["O", 0.826, 0.1608, 0.7925], ["O", 0.4865, 0.9765, 0.6425], ["O", 0.676, 0.8436, 0.9608], ["O", 0.9113, 0.9325, 0.8167], ["O", 0.8139, 0.3458, 0.6963], ["O", 0.19, 0.8651, 0.9615], ["O", 0.6904, 0.8375, 0.6385], ["O", 0.5251, 0.6152, 0.8477], ["O", 0.1717, 0.2983, 0.8463], ["O", 0.1661, 0.8318, 0.6425], ["Al", 0.9699, 0.7156, 0.7368], ["O", 0.446, 0.9649, 0.9266], ["O", 0.9029, 0.8692, 0.875], ["O", 0.6165, 0.6668, 0.9038], ["O", 0.1678, 0.3361, 0.6423], ["O", 0.1847, 0.0049, 0.8427], ["O", 0.6227, 0.3789, 0.8406], ["O", 0.9908, 0.4613, 0.9623], ["O", 0.7576, 0.299, 0.8839], ["O", 0.8477, 0.033, 0.6902], ["O", 0.1724, 0.1438, 0.768], ["Nd", 0.6226, 0.7044, 0.7294], ["O", 0.85, 0.1752, 0.961], ["Nd", 0.696, 0.1452, 0.9221], ["Nd", 0.3463, 0.4665, 0.6755], ["O", 0.8185, 0.4195, 0.7941], ["O", 0.8426, 0.6095, 0.9105], ["O", 0.1874, 0.5357, 0.691], ["O", 0.1856, 0.1875, 0.7007], ["Nd", 0.4734, 0.744, 0.9342], ["Al", 0.3177, 0.0014, 0.9402], ["Al", 0.6505, 0.6686, 0.6496], ["O", 0.8022, 0.6614, 0.6414], ["O", 0.022, 0.0186, 0.9568], ["O", 0.0151, 0.3063, 0.7346], ["O", 0.491, 0.5225, 0.9601], ["O", 0.3665, 0.6524, 0.6417], ["Nd", 0.2007, 0.203, 0.9283], ["O", 0.4282, 0.7684, 0.7238], ["Nd", 0.2119, 0.5572, 0.7392], ["O", 0.0131, 0.5871, 0.7488], ["Nd", 0.0418, 0.6578, 0.9379], ["Nd", 0.7218, 0.2356, 0.8353], ["Nd", 0.0494, 0.6004, 0.8033], ["O", 0.4024, 0.4943, 0.7336], ["O", 0.2861, 0.6644, 0.9611], ["O", 0.5882, 0.3127, 0.7534], ["O", 0.1052, 0.6604, 0.8884]]}, "structure_after_r2scan": {"lattice_angstrom": [[9.567, 5.524, 0.0], [-9.567, 5.524, 0.0], [0.0, 0.0, 46.617]], "sites_fractional": [["Ga", 1.0, 0.5006, 0.6052], ["Ga", 0.1674, 0.8315, 0.6035], ["Ga", 0.9999, 0.0, 0.6019], ["Ga", 0.166, 0.3323, 0.6048], ["Ga", 0.339, 0.6641, 0.603], ["Ga", 0.331, 0.1628, 0.6003], ["Ga", 0.4978, 0.4971, 0.5979], ["Ga", 0.6682, 0.84, 0.5992], ["Ga", 0.4984, 0.9972, 0.6028], ["Ga", 0.6664, 0.331, 0.6023], ["Ga", 0.8324, 0.6661, 0.6023], ["Ga", 0.8332, 0.1693, 0.6008], ["N", 0.1688, 0.6649, 0.5899], ["N", 0.3319, 0.9969, 0.5881], ["N", 0.1649, 0.1665, 0.5886], ["N", 0.3302, 0.4954, 0.5878], ["N", 0.4999, 0.8333, 0.5874], ["N", 0.5003, 0.3305, 0.5873], ["N", 0.6667, 0.6687, 0.5879], ["N", 0.8368, 0.004, 0.5873], ["N", 0.6649, 0.1655, 0.5882], ["N", 0.8327, 0.4997, 0.5893], ["N", 0.9997, 0.8322, 0.5892], ["N", 0.0015, 0.3359, 0.5893], ["Ga", 0.1667, 0.6661, 0.5474], ["Ga", 0.3331, 0.999, 0.5464], ["Ga", 0.1663, 0.1675, 0.5466], ["Ga", 0.3315, 0.4992, 0.5461], ["Ga", 0.4992, 0.8333, 0.546], ["Ga", 0.5004, 0.3323, 0.5456], ["Ga", 0.6675, 0.6674, 0.5457], ["Ga", 0.8345, 0.0012, 0.5457], ["Ga", 0.666, 0.1662, 0.5464], ["Ga", 0.8338, 0.4998, 0.5469], ["Ga", 0.0005, 0.8334, 0.5467], ["Ga", 0.0011, 0.3346, 0.5471], ["N", 0.0, 0.5, 0.5324], ["N", 0.1667, 0.8333, 0.5324], ["N", 0.0, 0.0, 0.5324], ["N", 0.1667, 0.3333, 0.5324], ["N", 0.3333, 0.6667, 0.5324], ["N", 0.3333, 0.1667, 0.5324], ["N", 0.5, 0.5, 0.5324], ["N", 0.6667, 0.8333, 0.5324], ["N", 0.5, 0.0, 0.5324], ["N", 0.6667, 0.3333, 0.5324], ["N", 0.8333, 0.6667, 0.5324], ["N", 0.8333, 0.1667, 0.5324], ["Ga", 0.0, 0.5, 0.4905], ["Ga", 0.1667, 0.8333, 0.4905], ["Ga", 0.0, 0.0, 0.4905], ["Ga", 0.1667, 0.3333, 0.4905], ["Ga", 0.3333, 0.6667, 0.4905], ["Ga", 0.3333, 0.1667, 0.4905], ["Ga", 0.5, 0.5, 0.4905], ["Ga", 0.6667, 0.8333, 0.4905], ["Ga", 0.5, 0.0, 0.4905], ["Ga", 0.6667, 0.3333, 0.4905], ["Ga", 0.8333, 0.6667, 0.4905], ["Ga", 0.8333, 0.1667, 0.4905], ["N", 0.1667, 0.6667, 0.4767], ["N", 0.3333, 1.0, 0.4767], ["N", 0.1667, 0.1667, 0.4767], ["N", 0.3333, 0.5, 0.4767], ["N", 0.5, 0.8333, 0.4767], ["N", 0.5, 0.3333, 0.4767], ["N", 0.6667, 0.6667, 0.4767], ["N", 0.8333, 1.0, 0.4767], ["N", 0.6667, 0.1667, 0.4767], ["N", 0.8333, 0.5, 0.4767], ["N", 0.0, 0.8333, 0.4767], ["N", 1.0, 0.3333, 0.4767], ["Ga", 0.1667, 0.6667, 0.4347], ["Ga", 0.3333, 1.0, 0.4347], ["Ga", 0.1667, 0.1667, 0.4347], ["Ga", 0.3333, 0.5, 0.4347], ["Ga", 0.5, 0.8333, 0.4347], ["Ga", 0.5, 0.3333, 0.4347], ["Ga", 0.6667, 0.6667, 0.4347], ["Ga", 0.8333, 1.0, 0.4347], ["Ga", 0.6667, 0.1667, 0.4347], ["Ga", 0.8333, 0.5, 0.4347], ["Ga", 0.0, 0.8333, 0.4347], ["Ga", 1.0, 0.3333, 0.4347], ["N", 0.0, 0.5, 0.421], ["N", 0.1667, 0.8333, 0.421], ["N", 0.0, 0.0, 0.421], ["N", 0.1667, 0.3333, 0.421], ["N", 0.3333, 0.6667, 0.421], ["N", 0.3333, 0.1667, 0.421], ["N", 0.5, 0.5, 0.421], ["N", 0.6667, 0.8333, 0.421], ["N", 0.5, 0.0, 0.421], ["N", 0.6667, 0.3333, 0.421], ["N", 0.8333, 0.6667, 0.421], ["N", 0.8333, 0.1667, 0.421], ["Ga", 0.0, 0.5, 0.379], ["Ga", 0.1667, 0.8333, 0.379], ["Ga", 0.0, 0.0, 0.379], ["Ga", 0.1667, 0.3333, 0.379], ["Ga", 0.3333, 0.6667, 0.379], ["Ga", 0.3333, 0.1667, 0.379], ["Ga", 0.5, 0.5, 0.379], ["Ga", 0.6667, 0.8333, 0.379], ["Ga", 0.5, 0.0, 0.379], ["Ga", 0.6667, 0.3333, 0.379], ["Ga", 0.8333, 0.6667, 0.379], ["Ga", 0.8333, 0.1667, 0.379], ["N", 0.1667, 0.6667, 0.3653], ["N", 0.3333, 1.0, 0.3653], ["N", 0.1667, 0.1667, 0.3653], ["N", 0.3333, 0.5, 0.3653], ["N", 0.5, 0.8333, 0.3653], ["N", 0.5, 0.3333, 0.3653], ["N", 0.6667, 0.6667, 0.3653], ["N", 0.8333, 1.0, 0.3653], ["N", 0.6667, 0.1667, 0.3653], ["N", 0.8333, 0.5, 0.3653], ["N", 0.0, 0.8333, 0.3653], ["N", 1.0, 0.3333, 0.3653], ["H", 0.3333, 1.0, 0.3434], ["H", 0.1667, 0.1667, 0.3434], ["H", 0.3333, 0.5, 0.3434], ["H", 0.5, 0.8333, 0.3434], ["H", 0.6667, 0.6667, 0.3434], ["H", 0.6667, 0.1667, 0.3434], ["H", 0.8333, 0.5, 0.3434], ["H", 0.0, 0.8333, 0.3434], ["H", 1.0, 0.3333, 0.3434], ["Ga", 0.9995, 0.496, 0.0012], ["Ga", 0.1697, 0.837, 0.9994], ["Ga", 0.0029, 0.0018, 0.9965], ["Ga", 0.1725, 0.3336, 0.0025], ["Ga", 0.3256, 0.663, 0.9992], ["Ga", 0.3378, 0.1709, 0.9981], ["Ga", 0.4993, 0.5053, 0.9997], ["Ga", 0.6677, 0.832, 0.9996], ["Ga", 0.5015, 0.9984, 0.0056], ["Ga", 0.6676, 0.3333, 0.9957], ["Ga", 0.8329, 0.6685, 0.0004], ["Ga", 0.8343, 0.1642, 0.0003], ["N", 0.1618, 0.6678, 0.0141], ["N", 0.3365, 0.0032, 0.0133], ["N", 0.1697, 0.1633, 0.0133], ["N", 0.3335, 0.503, 0.0148], ["N", 0.4986, 0.8307, 0.0138], ["N", 0.5031, 0.3356, 0.0122], ["N", 0.6675, 0.6679, 0.0145], ["N", 0.8365, 0.9995, 0.013], ["N", 0.6678, 0.1679, 0.0128], ["N", 0.8316, 0.4971, 0.0128], ["N", 0.0033, 0.8373, 0.013], ["N", 0.0011, 0.3311, 0.0147], ["Ga", 0.1659, 0.6669, 0.0556], ["Ga", 0.3323, 0.0006, 0.0559], ["Ga", 0.1665, 0.165, 0.0552], ["Ga", 0.3339, 0.5007, 0.0559], ["Ga", 0.4999, 0.8314, 0.056], ["Ga", 0.5008, 0.3339, 0.0544], ["Ga", 0.6667, 0.6666, 0.0557], ["Ga", 0.8346, 0.9997, 0.055], ["Ga", 0.6683, 0.169, 0.0557], ["Ga", 0.8326, 0.4995, 0.0549], ["Ga", 0.0002, 0.8344, 0.0549], ["Ga", 0.0004, 0.3333, 0.0561], ["N", 0.0, 0.5, 0.0694], ["N", 0.1667, 0.8333, 0.0694], ["N", 0.0, 0.0, 0.0694], ["N", 0.1667, 0.3333, 0.0694], ["N", 0.3333, 0.6667, 0.0694], ["N", 0.3333, 0.1667, 0.0694], ["N", 0.5, 0.5, 0.0694], ["N", 0.6667, 0.8333, 0.0694], ["N", 0.5, 0.0, 0.0694], ["N", 0.6667, 0.3333, 0.0694], ["N", 0.8333, 0.6667, 0.0694], ["N", 0.8333, 0.1667, 0.0694], ["Ga", 0.0, 0.5, 0.1114], ["Ga", 0.1667, 0.8333, 0.1114], ["Ga", 0.0, 0.0, 0.1114], ["Ga", 0.1667, 0.3333, 0.1114], ["Ga", 0.3333, 0.6667, 0.1114], ["Ga", 0.3333, 0.1667, 0.1114], ["Ga", 0.5, 0.5, 0.1114], ["Ga", 0.6667, 0.8333, 0.1114], ["Ga", 0.5, 0.0, 0.1114], ["Ga", 0.6667, 0.3333, 0.1114], ["Ga", 0.8333, 0.6667, 0.1114], ["Ga", 0.8333, 0.1667, 0.1114], ["N", 0.1667, 0.6667, 0.1252], ["N", 0.3333, 1.0, 0.1252], ["N", 0.1667, 0.1667, 0.1252], ["N", 0.3333, 0.5, 0.1252], ["N", 0.5, 0.8333, 0.1252], ["N", 0.5, 0.3333, 0.1252], ["N", 0.6667, 0.6667, 0.1252], ["N", 0.8333, 1.0, 0.1252], ["N", 0.6667, 0.1667, 0.1252], ["N", 0.8333, 0.5, 0.1252], ["N", 0.0, 0.8333, 0.1252], ["N", 1.0, 0.3333, 0.1252], ["Ga", 0.1667, 0.6667, 0.1671], ["Ga", 0.3333, 1.0, 0.1671], ["Ga", 0.1667, 0.1667, 0.1671], ["Ga", 0.3333, 0.5, 0.1671], ["Ga", 0.5, 0.8333, 0.1671], ["Ga", 0.5, 0.3333, 0.1671], ["Ga", 0.6667, 0.6667, 0.1671], ["Ga", 0.8333, 1.0, 0.1671], ["Ga", 0.6667, 0.1667, 0.1671], ["Ga", 0.8333, 0.5, 0.1671], ["Ga", 0.0, 0.8333, 0.1671], ["Ga", 1.0, 0.3333, 0.1671], ["N", 0.0, 0.5, 0.1809], ["N", 0.1667, 0.8333, 0.1809], ["N", 0.0, 0.0, 0.1809], ["N", 0.1667, 0.3333, 0.1809], ["N", 0.3333, 0.6667, 0.1809], ["N", 0.3333, 0.1667, 0.1809], ["N", 0.5, 0.5, 0.1809], ["N", 0.6667, 0.8333, 0.1809], ["N", 0.5, 0.0, 0.1809], ["N", 0.6667, 0.3333, 0.1809], ["N", 0.8333, 0.6667, 0.1809], ["N", 0.8333, 0.1667, 0.1809], ["Ga", 0.0, 0.5, 0.2229], ["Ga", 0.1667, 0.8333, 0.2229], ["Ga", 0.0, 0.0, 0.2229], ["Ga", 0.1667, 0.3333, 0.2229], ["Ga", 0.3333, 0.6667, 0.2229], ["Ga", 0.3333, 0.1667, 0.2229], ["Ga", 0.5, 0.5, 0.2229], ["Ga", 0.6667, 0.8333, 0.2229], ["Ga", 0.5, 0.0, 0.2229], ["Ga", 0.6667, 0.3333, 0.2229], ["Ga", 0.8333, 0.6667, 0.2229], ["Ga", 0.8333, 0.1667, 0.2229], ["N", 0.1667, 0.6667, 0.2366], ["N", 0.3333, 1.0, 0.2366], ["N", 0.1667, 0.1667, 0.2366], ["N", 0.3333, 0.5, 0.2366], ["N", 0.5, 0.8333, 0.2366], ["N", 0.5, 0.3333, 0.2366], ["N", 0.6667, 0.6667, 0.2366], ["N", 0.8333, 1.0, 0.2366], ["N", 0.6667, 0.1667, 0.2366], ["N", 0.8333, 0.5, 0.2366], ["N", 0.0, 0.8333, 0.2366], ["N", 1.0, 0.3333, 0.2366], ["H", 0.3333, 1.0, 0.2585], ["H", 0.1667, 0.1667, 0.2585], ["H", 0.3333, 0.5, 0.2585], ["H", 0.5, 0.8333, 0.2585], ["H", 0.6667, 0.6667, 0.2585], ["H", 0.6667, 0.1667, 0.2585], ["H", 0.8333, 0.5, 0.2585], ["H", 0.0, 0.8333, 0.2585], ["H", 1.0, 0.3333, 0.2585], ["O", 0.5592, 0.9078, 0.7952], ["O", 0.4278, 0.3964, 0.8912], ["Al", 0.9835, 0.8999, 0.8438], ["Nd", 0.9994, 0.3404, 0.6756], ["O", 0.3342, 0.9738, 0.7552], ["Al", 0.4755, 0.9659, 0.8206], ["O", 0.8369, 0.675, 0.9615], ["Nd", 0.3732, 0.279, 0.7335], ["O", 0.7846, 0.9274, 0.7595], ["O", 0.0256, 0.2825, 0.915], ["O", 0.0004, 0.4232, 0.8324], ["Nd", 0.2204, 0.0092, 0.7892], ["O", 0.4397, 0.9968, 0.6988], ["O", 0.8033, 0.6513, 0.7237], ["O", 0.9784, 0.8262, 0.7697], ["O", 0.1596, 0.3189, 0.9635], ["O", 0.8238, 0.1513, 0.6407], ["O", 0.3394, 0.178, 0.6398], ["O", 0.7084, 0.9702, 0.9062], ["Nd", 0.8179, 0.8373, 0.9285], ["O", 0.386, 0.4014, 0.8075], ["O", 0.6578, 0.6765, 0.7834], ["O", 0.3148, 0.8082, 0.8276], ["O", 0.4556, 0.3359, 0.6875], ["O", 0.6091, 0.0275, 0.8475], ["Al", 0.8383, 0.0079, 0.6547], ["O", 0.2495, 0.0122, 0.9063], ["Al", 0.458, 0.9552, 0.7351], ["Nd", 0.1182, 0.3086, 0.8056], ["Nd", 0.6959, 0.8799, 0.8631], ["O", 0.3366, 0.1578, 0.9578], ["O", 0.0011, 0.7453, 0.8377], ["O", 0.64, 0.0768, 0.7439], ["Al", 0.4571, 0.5687, 0.8831], ["O", 0.5191, 0.4959, 0.6383], ["O", 0.9888, 0.0056, 0.6424], ["O", 0.2118, 0.5355, 0.7886], ["Nd", 0.6396, 0.1423, 0.6744], ["Nd", 0.4403, 0.6548, 0.8058], ["O", 0.4369, 0.1033, 0.8167], ["O", 0.0666, 0.7962, 0.7032], ["Nd", 0.3702, 0.2686, 0.8485], ["Nd", 0.9837, 0.1166, 0.7344], ["O", 0.6374, 0.3137, 0.6423], ["Al", 0.4917, 0.3268, 0.6521], ["Al", 0.0149, 0.3254, 0.9507], ["O", 0.9794, 0.4954, 0.6443], ["O", 0.3241, 0.6026, 0.8928], ["Nd", 0.2146, 0.8577, 0.8675], ["Nd", 0.0983, 0.4375, 0.8785], ["Nd", 0.8925, 0.5913, 0.6787], ["Nd", 0.8408, 0.555, 0.8685], ["Nd", 0.1626, 0.013, 0.6713], ["Nd", 0.6, 0.4631, 0.9315], ["Nd", 0.7976, 0.3362, 0.7483], ["Nd", 0.3181, 0.7952, 0.6695], ["Al", 0.8284, 0.8306, 0.7842], ["O", 0.6648, 0.3225, 0.956], ["Nd", 0.615, 0.4534, 0.7947], ["O", 0.5865, 0.6676, 0.6838], ["Al", 0.7028, 0.0221, 0.7736], ["O", 0.838, 0.1823, 0.7875], ["O", 0.4948, 0.9822, 0.6416], ["O", 0.6616, 0.8384, 0.9609], ["O", 0.8673, 0.9042, 0.8186], ["O", 0.8114, 0.3623, 0.6965], ["O", 0.1866, 0.8609, 0.9595], ["O", 0.7003, 0.8479, 0.6393], ["O", 0.5214, 0.6514, 0.8489], ["O", 0.1792, 0.3103, 0.8511], ["O", 0.1662, 0.8332, 0.6431], ["Al", 0.976, 0.731, 0.7373], ["O", 0.4758, 0.9968, 0.9352], ["O", 0.9056, 0.8888, 0.877], ["O", 0.6016, 0.6841, 0.904], ["O", 0.1692, 0.3416, 0.6442], ["O", 0.1649, 0.0213, 0.8405], ["O", 0.6323, 0.3913, 0.8418], ["O", 0.0013, 0.4721, 0.9608], ["O", 0.8153, 0.3356, 0.8815], ["O", 0.8458, 0.063, 0.6902], ["O", 0.1645, 0.1685, 0.7706], ["Nd", 0.6124, 0.6999, 0.7307], ["O", 0.8495, 0.1863, 0.9611], ["Nd", 0.7119, 0.1656, 0.922], ["Nd", 0.3539, 0.4888, 0.6753], ["O", 0.8188, 0.4425, 0.794], ["O", 0.8165, 0.6185, 0.9102], ["O", 0.1951, 0.5591, 0.6895], ["O", 0.1628, 0.1484, 0.707], ["Nd", 0.4718, 0.7723, 0.9316], ["Al", 0.3223, 0.0055, 0.9401], ["Al", 0.6535, 0.6757, 0.6504], ["O", 0.8028, 0.6638, 0.6424], ["O", 0.0085, 0.0087, 0.9561], ["O", 0.0192, 0.333, 0.7299], ["O", 0.4905, 0.5184, 0.9614], ["O", 0.3771, 0.6638, 0.6412], ["Nd", 0.1732, 0.1789, 0.928], ["O", 0.435, 0.7815, 0.7335], ["Nd", 0.2131, 0.5687, 0.7381], ["O", 0.0246, 0.6083, 0.7509], ["Nd", 0.017, 0.6581, 0.9377], ["Nd", 0.7507, 0.2624, 0.8329], ["Nd", 0.0472, 0.6065, 0.8025], ["O", 0.3885, 0.495, 0.7303], ["O", 0.3007, 0.6732, 0.9617], ["O", 0.5819, 0.3317, 0.754], ["O", 0.0742, 0.6475, 0.8891]]}, "definitions": "The barrier for holes is the channel's valence edge less the insulator's, and that for electrons is the insulator's conduction edge less the channel's. By our own rule, the glass's valence edge passes over one filled level for every 20 anions, which in oxides usually puts it 0.2 to 0.7 eV under the highest, and with nitrogen can put it further. Its conduction edge passes over up to as many empty levels that are spread over fewer than ten atoms.", "run_times": ["r²SCAN and HSE06 on the channel's crystal in our DFT code (4 atoms): 11 s on 16 vCPUs (Intel Xeon).", "melt, quench and vibrations of the glass with PET-MAD, 6 runs (100 atoms): 1,075 to 3,062 s each on 4 vCPUs (AMD EPYC, Intel Xeon).", "r²SCAN relaxation of the glass in our DFT code, 6 runs (100 atoms): 158 to 390 s each on 16 vCPUs (AMD EPYC, Intel Xeon).", "levels of the glass in our DFT code, once with HSE06 and twice with dielectric-dependent PBE0, 6 runs (100 atoms): 225 to 413 s each on 16 vCPUs (AMD EPYC, Intel Xeon).", "melt and quench of the insulator on the channel with PET-MAD, 10 runs (277 atoms): 815 to 1,832 s each on 16 vCPUs (AMD EPYC, Intel Xeon).", "r²SCAN relaxation of the stack in our DFT code, 10 runs (367 atoms): 494 to 1,113 s each on 16 vCPUs (Intel Xeon)."]}